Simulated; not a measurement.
{"formula": "Mo3Al", "space_group": "Pm-3n", "property": "relaxed structure and ground state", "method": {"name": "r²SCAN", "program": "ABINIT 10.8.3", "in_general": "The crystal is relaxed with density functional theory in ABINIT, a plane-wave PAW code, using r²SCAN, a meta-GGA functional, with spin. DFT starts from a learned potential's guess (PET-MAD or PET-OMat) where that lies near the starting structure, and from the starting structure too where the guess goes far. A few collinear magnetic orders are tried wherever a moment survives, and the relaxation keeps the starting symmetry unless such an order lowers it. All this is at 0 K, for perfectly ordered crystals, without zero-point energy, spin–orbit coupling, a Hubbard U or long-range dispersion forces. ABINIT's PAW files are the JTH set, which was made with PBE."}, "values": {"volume_Å3_per_atom": 15.19, "density_g_per_cm3": 8.6, "formation_energy_eV_per_atom": -0.258, "band_gap_eV": 0.0, "magnetic_order": "none"}, "structure": {"cell": {"a": 4.954}, "sites": [["Mo", "6c", 0.25, 0, 0.5], ["Al", "2a", 0, 0, 0]], "relaxed_in": "r²SCAN", "starting_structure": "a calculated one from the Materials Project", "before_relaxation": {"space_group": "Pm-3n", "cell": {"a": 4.951}, "sites": [["Mo", "6c", 0.25, 0, 0.5], ["Al", "2a", 0, 0, 0]]}}, "notes_on_the_results": {"notes": ["Relaxed Mo₃Al: space group Pm-3n, 8 atoms in the primitive cell, 15.19 Å³ per atom, 8.60 g/cm³", "Neighbours: Mo has 10 Mo (2 at 2.48 and 8 at 3.03 Å) and 4 Al at 2.77 Å. Al has 12 Mo at 2.77 Å [icosahedron].", "Formation energy: −0.258 eV per atom, from bcc Mo (space group Im-3m) and fcc Al (space group Fm-3m).", "Magnetism: no moments. No lower state came from starting with parallel spins.", "Band gap (r²SCAN): none, so it is a metal. The density of states at the Fermi level, averaged over about 0.1 eV, is 0.43 per eV per atom."]}, "run_times": {"this_calculation": ["ABINIT, r²SCAN single point, 4 runs (8 atoms): from 84 s (54 k-points, spin-polarised, light settings) to 2.3 min (256 k-points, spin-polarised, light settings) on 16 vCPUs (AMD EPYC), summing to 6.7 min.", "The learned potential PET-OMat, finite-difference Hessian to precondition DFT's relaxation (8 atoms): 8 s on 4 vCPUs (Intel Xeon).", "ABINIT, r²SCAN relaxation (8 atoms, 256 k-points, 2 steps): 3.4 min on 16 vCPUs (AMD EPYC).", "ABINIT, r²SCAN single point with band energies (8 atoms, 500 k-points, bands at 44 k-points): 2.1 min on 16 vCPUs (AMD EPYC).", "Together these used 3.3 vCPU-hours."]}}